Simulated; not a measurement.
{"formula": "Mn3Co20B6", "space_group": "Fm-3m", "property": "shifts of the vibrations at Γ with pressure", "method": {"name": "harmonic modes at Γ, from force constants by displacements in r²SCAN, in cells with 2% less and more volume, with the shape and atoms relaxed, in the same magnetic order", "program": "The DFT code, with our own scripts for the modes and their slopes", "known_error": "In our only test on a metal, Sb, the slope was nearly twice the measured one, while in 14 insulators without moments, half of 62 measured slopes, all under 10 cm⁻¹ per GPa, were met within 0.4."}, "notes": ["A Grüneisen parameter is −d ln ν/d ln V, and a slope is that times the frequency over the bulk modulus, both at zero pressure and 0 K.", "In our tests, two codes' Grüneisen parameters differed by up to 0.15 for lines above 170 cm⁻¹, and mostly by up to 0.4 for those from 90 to 150, and none under 90 was compared. For a line near 90 cm⁻¹ that pressure softens fast, they were −5.9 and −4.4.", "In our tests on 20 non-magnetic metals in r²SCAN, 1.5 times the k-points along each axis changed the highest line's Grüneisen parameter by 3% or less in 18, and by 10 and 14% in the other two.", "The k-points can move a metal's low modes far: in our tests a denser mesh raised one by half in one metal, and made a large imaginary one real in another.", "The remaining notes are on the crystal's structure and ground state.", "r²SCAN puts the magnetic metals Cr, Fe and Co too low in energy beside many of their compounds, so one that has been made can seem unstable, most of all where that element is among its competing phases.", "r²SCAN can give a metal moments that are too large, or that the real one lacks, and can choose the wrong order."], "caution": "Some of these results are doubtful; see the notes after them.", "structure": {"cell": {"a": 10.435}, "sites": [["Mn", "4a", 0, 0, 0], ["Mn", "8c", 0.25, 0.25, 0.25], ["Co", "32f", 0.3833, 0.3833, 0.3833], ["Co", "48h", 0, 0.173, 0.173], ["B", "24e", 0.2702, 0, 0]], "relaxed_in": "r²SCAN", "starting_structure": "a calculated one from the Materials Project"}, "values": {"highest_mode_slope_cm-1_per_GPa": 5.5, "highest_mode_gruneisen_parameter": 1.93, "least_gruneisen_parameter_of_modes_from_50_cm-1": null, "modes": [{"frequency_cm-1": 116, "symmetry": "T1u", "allowed_in": "infrared", "gruneisen_parameter": 2.5, "slope_cm-1_per_GPa": 1.4, "kinetic_energy_and_motion": "Co 58%, Mn 38%"}, {"frequency_cm-1": 123, "symmetry": "T2g", "allowed_in": "Raman", "gruneisen_parameter": 2.3, "slope_cm-1_per_GPa": 1.4, "kinetic_energy_and_motion": "Co 63%, Mn 37%"}, {"frequency_cm-1": 136, "symmetry": "T1g", "allowed_in": "neither Raman nor infrared", "gruneisen_parameter": 3.6, "slope_cm-1_per_GPa": 2.4, "kinetic_energy_and_motion": "Co 99%"}, {"frequency_cm-1": 145, "symmetry": "Eu", "allowed_in": "neither Raman nor infrared", "gruneisen_parameter": 1.4, "slope_cm-1_per_GPa": 1.0, "kinetic_energy_and_motion": "Co 100%"}, {"frequency_cm-1": 149, "symmetry": "A2u", "allowed_in": "neither Raman nor infrared", "gruneisen_parameter": 2.0, "slope_cm-1_per_GPa": 1.5, "kinetic_energy_and_motion": "Co 100%"}, {"frequency_cm-1": 168, "symmetry": "T1u", "allowed_in": "infrared", "gruneisen_parameter": 2.1, "slope_cm-1_per_GPa": 1.8, "kinetic_energy_and_motion": "Mn 48%, Co 48%"}, {"frequency_cm-1": 180, "symmetry": "T2u", "allowed_in": "neither Raman nor infrared", "gruneisen_parameter": 1.54, "slope_cm-1_per_GPa": 1.4, "kinetic_energy_and_motion": "Co 99%"}, {"frequency_cm-1": 187, "symmetry": "T2g", "allowed_in": "Raman", "gruneisen_parameter": null, "slope_cm-1_per_GPa": null, "kinetic_energy_and_motion": "Co 96%"}, {"frequency_cm-1": 193, "symmetry": "Eg", "allowed_in": "Raman", "gruneisen_parameter": 1.24, "slope_cm-1_per_GPa": 1.2, "kinetic_energy_and_motion": "Co 87%"}, {"frequency_cm-1": 197, "symmetry": "T1u", "allowed_in": "infrared", "gruneisen_parameter": 2.36, "slope_cm-1_per_GPa": 2.3, "kinetic_energy_and_motion": "Co 89%"}, {"frequency_cm-1": 199, "symmetry": "T1g", "allowed_in": "neither Raman nor infrared", "gruneisen_parameter": 1.64, "slope_cm-1_per_GPa": 1.6, "kinetic_energy_and_motion": "Co 95%"}, {"frequency_cm-1": 208, "symmetry": "T1g", "allowed_in": "neither Raman nor infrared", "gruneisen_parameter": 2.16, "slope_cm-1_per_GPa": 2.2, "kinetic_energy_and_motion": "Co 95%"}, {"frequency_cm-1": 213, "symmetry": "A1g", "allowed_in": "Raman", "gruneisen_parameter": null, "slope_cm-1_per_GPa": null, "kinetic_energy_and_motion": "Co 92%"}, {"frequency_cm-1": 215, "symmetry": "T2u", "allowed_in": "neither Raman nor infrared", "gruneisen_parameter": 2.24, "slope_cm-1_per_GPa": 2.4, "kinetic_energy_and_motion": "Co 99%"}, {"frequency_cm-1": 224, "symmetry": "A2g", "allowed_in": "neither Raman nor infrared", "gruneisen_parameter": 2.58, "slope_cm-1_per_GPa": 2.9, "kinetic_energy_and_motion": "Co 100%"}, {"frequency_cm-1": 229, "symmetry": "A2u", "allowed_in": "neither Raman nor infrared", "gruneisen_parameter": 1.93, "slope_cm-1_per_GPa": 2.2, "kinetic_energy_and_motion": "Co 100%"}, {"frequency_cm-1": 233, "symmetry": "Eu", "allowed_in": "neither Raman nor infrared", "gruneisen_parameter": 2.0, "slope_cm-1_per_GPa": 2.3, "kinetic_energy_and_motion": "Co 100%"}, {"frequency_cm-1": 236, "symmetry": "T2g", "allowed_in": "Raman", "gruneisen_parameter": 2.03, "slope_cm-1_per_GPa": 2.4, "kinetic_energy_and_motion": "Co 78%, Mn 19%"}, {"frequency_cm-1": 259, "symmetry": "T2g", "allowed_in": "Raman", "gruneisen_parameter": 2.76, "slope_cm-1_per_GPa": 3.6, "kinetic_energy_and_motion": "Co 59%, Mn 40%"}, {"frequency_cm-1": 262, "symmetry": "T1u", "allowed_in": "infrared", "gruneisen_parameter": 2.42, "slope_cm-1_per_GPa": 3.1, "kinetic_energy_and_motion": "Co 62%, Mn 36%"}, {"frequency_cm-1": 262, "symmetry": "T2u", "allowed_in": "neither Raman nor infrared", "gruneisen_parameter": 1.98, "slope_cm-1_per_GPa": 2.6, "kinetic_energy_and_motion": "Co 92%"}, {"frequency_cm-1": 270, "symmetry": "T1u", "allowed_in": "infrared", "gruneisen_parameter": 1.65, "slope_cm-1_per_GPa": 2.2, "kinetic_energy_and_motion": "Co 55%, Mn 43%"}, {"frequency_cm-1": 292, "symmetry": "T1u", "allowed_in": "infrared", "gruneisen_parameter": 1.85, "slope_cm-1_per_GPa": 2.7, "kinetic_energy_and_motion": "Co 84%"}, {"frequency_cm-1": 298, "symmetry": "Eg", "allowed_in": "Raman", "gruneisen_parameter": 1.7, "slope_cm-1_per_GPa": 2.5, "kinetic_energy_and_motion": "Co 99%"}, {"frequency_cm-1": 306, "symmetry": "Eg", "allowed_in": "Raman", "gruneisen_parameter": 1.8, "slope_cm-1_per_GPa": 2.7, "kinetic_energy_and_motion": "Co 99%"}, {"frequency_cm-1": 307, "symmetry": "T2g", "allowed_in": "Raman", "gruneisen_parameter": 1.76, "slope_cm-1_per_GPa": 2.7, "kinetic_energy_and_motion": "Co 100%"}, {"frequency_cm-1": 308, "symmetry": "A1g", "allowed_in": "Raman", "gruneisen_parameter": 1.74, "slope_cm-1_per_GPa": 2.7, "kinetic_energy_and_motion": "Co 98%"}, {"frequency_cm-1": 439, "symmetry": "T1u", "allowed_in": "infrared", "gruneisen_parameter": 1.37, "slope_cm-1_per_GPa": 3.0, "kinetic_energy_and_motion": "B 90%; stretches Co–B"}, {"frequency_cm-1": 446, "symmetry": "A1g", "allowed_in": "Raman", "gruneisen_parameter": 2.0, "slope_cm-1_per_GPa": 4.4, "kinetic_energy_and_motion": "B 90%; stretches Co–B"}, {"frequency_cm-1": 479, "symmetry": "Eg", "allowed_in": "Raman", "gruneisen_parameter": 1.5, "slope_cm-1_per_GPa": 3.6, "kinetic_energy_and_motion": "B 85%, Co 15%; stretches Co–B"}, {"frequency_cm-1": 547, "symmetry": "T2g", "allowed_in": "Raman", "gruneisen_parameter": 1.69, "slope_cm-1_per_GPa": 4.6, "kinetic_energy_and_motion": "B 96%; stretches Co–B"}, {"frequency_cm-1": 552, "symmetry": "T1u", "allowed_in": "infrared", "gruneisen_parameter": 1.47, "slope_cm-1_per_GPa": 4.0, "kinetic_energy_and_motion": "B 90%; stretches Co–B"}, {"frequency_cm-1": 567, "symmetry": "T1g", "allowed_in": "neither Raman nor infrared", "gruneisen_parameter": 1.66, "slope_cm-1_per_GPa": 4.7, "kinetic_energy_and_motion": "B 89%; stretches Co–B"}, {"frequency_cm-1": 572, "symmetry": "T2u", "allowed_in": "neither Raman nor infrared", "gruneisen_parameter": 1.93, "slope_cm-1_per_GPa": 5.5, "kinetic_energy_and_motion": "B 91%; stretches Co–B"}], "bulk_modulus_GPa": 201}, "ground_state": {"method": "r²SCAN", "program": "dft", "energy_above_hull_meV_per_atom": 44, "magnetic_order": "ferromagnetic"}, "notes_on_the_results": {"notes": ["The lines at 187 and 213 cm⁻¹ move too unevenly on the two sides to have a single slope. Squeezing and stretching give Grüneisen parameters of 2.43 and 1.37 at 187 cm⁻¹; 2.75 and 0.86 at 213 cm⁻¹. Any other figure for such a line is the mean of the two sides', and counts as no value.", "If it's really a metal, free electrons largely hide the infrared lines.", "A separate calculation of its harmonic spectrum, by frozen waves, found no imaginary mode at its own wavevectors."]}, "run_times": {"this_property": ["r²SCAN relaxation in a fixed cell, 3 runs (29 atoms, 7×7×7 k-mesh, spin-polarised, 4 steps): 48 to 56 s each on 16 vCPUs (AMD EPYC), summing to 2.6 min.", "r²SCAN finite-difference Γ-point phonons with their ground state, 3 runs (29 atoms, 7×7×7 k-mesh, spin-polarised): 28 to 34 min each on 16 vCPUs (AMD EPYC), summing to 91 min.", "Together these used 25 vCPU-hours."]}}